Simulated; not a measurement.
{"material": "Y(0001) on TiAl-ended Ti₃AlC(001) (antiperovskite structure)", "family": "metal films on conducting carbides and nitrides", "design": {"metal": "Y(0001)", "substrate": "Ti3AlC(001):TiAl"}, "interface": "Y(0001) on TiAl-ended Ti₃AlC(001) (antiperovskite structure)", "metal_structure": "hcp", "model": "A clean film on a clean face, at 0 K. It is strained to a common cell with at least six of its atoms to a layer, and never to a smaller one or a multiple of that, even where the two lattices match, so it usually meets the face at many different sites. The work of adhesion is the work to part them, or twice the metal's surface energy if that is less. The contact angle follows from it by the Young–Dupré equation.", "method": "r²SCAN+rVV10 with PAW at 450 eV, in the DFT code. The learned potential PET-MAD searched for the face's reconstruction and the film's placing, and DFT relaxed the lowest that it found, with the ceramic's lower half held and the film's outer layers rigid. There is no dipole correction. Each material's crystal and surface energy, and an insulator's band edges, were calculated once beforehand, and aren't among this design's timed runs.", "check_against_measurements": {"summary": "The work of adhesion was compared with published wetting, mostly read at second hand (Samsonov 1980, Xiao 1996, Nicholas 1998, Frage 2002, and others). Nearly all is of liquid drops, whose works were divided by 0.78, the median ratio of the liquids' measured tensions to the calculated surface energies. Only six pairs on these crystals were scored, too few for a verdict. Changes between Ag, Cu, Co and Ni on TiN were 0.89 J/m² off, against 1.68 for predicting none. The one change of substrate was 2.7 J/m² off, against a single doubtful angle for Co on ZrN, so the least change is supported only for a change of metal. On TiN and TiC, Ag, Cu, Co and Sn came out 0.5 to 1.2 J/m² too high. Pairs that reacted in the laboratory or were disputed were left out, though some are allowed here, such as Co on TiC. The angle was not scored, and the height is unchecked. Those six are all on the rock salt structure. Two that were found later, Cu on Mo₂C and Ag on Ti₂SnC, were missed by 0.1 and 0.2 J/m². The second was calculated to wet fully, so its value is just twice silver's surface energy. The other structures are unchecked, as are films of Sb, Bi and compounds.", "properties": {"work of adhesion": {"bar": "missed, with an error in a change of 1.30 J/m² where at most 0.45 was allowed, on 4 independent changes where 8 were needed", "least_change_taken_as_resolved": "1.5 J/m²"}}}, "warnings": ["This face's ending names its highest atoms, or an ionic crystal's highest cation, which needn't make up its whole outer plane."], "work_of_adhesion_J_per_m2": 2.34, "work_to_part_J_per_m2": 2.34, "work_to_part_before_sides_relax_J_per_m2": 2.52, "work_to_part_by_PET_MAD_J_per_m2": 2.17, "given_back_as_sides_relax_J_per_m2": {"film": 0.1, "ceramic": 0.08}, "contact_angle_degrees": 20, "metal_surface_energy_J_per_m2": 1.21, "ceramic_surface_energy_mean_of_both_faces_J_per_m2": 2.25, "first_layer_above_highest_ceramic_atom_angstrom": 2.58, "first_layer_to_nearest_ceramic_atom": {"Y–Ti": {"least_angstrom": 2.99, "mean_angstrom": 3.18, "film_atoms": 12, "film_atoms_near_the_least": 10, "near_means_within_angstrom": 0.35}, "Y–Al": {"least_angstrom": 2.95, "mean_angstrom": 3.15, "film_atoms": 12, "film_atoms_near_the_least": 11, "near_means_within_angstrom": 0.35}, "Y–C": {"least_angstrom": 4.79, "mean_angstrom": 5.0, "film_atoms": 12, "film_atoms_near_the_least": 9, "near_means_within_angstrom": 0.35}}, "in_the_top_angstrom_of_a_cell_of_the_bare_face": "1 Ti and 1 Al", "area_angstrom2": 138.5, "film_principal_strains": [0.0431, -0.0498], "angle_as_laid_between_film_shortest_in_plane_bond_and_face_shortest_repeat_degrees": 5.7, "k_mesh": [3, 2, 1], "crystals": ["Ti₃AlC is indexed in Pm-3m, with a = 4.160 Å, as DFT relaxed it. It started from the Materials Project's entry mp-3271, which PET-MAD relaxed first."], "structure_relaxed_by_PET_MAD": {"cell_angstrom": [[4.16, 8.321, 0.0], [-12.481, 8.321, 0.0], [0.0, 0.0, 28.696]], "elements": ["Ti", "Ti", "Ti", "Ti", "Ti", "Ti", "Ti", "Ti", "Al", "Al", "Al", "Al", "Al", "Al", "Al", "Al", "Ti", "Ti", "Ti", "Ti", "Ti", "Ti", "Ti", "Ti", "Ti", "Ti", "Ti", "Ti", "Ti", "Ti", "Ti", "Ti", "C", "C", "C", "C", "C", "C", "C", "C", "Ti", "Ti", "Ti", "Ti", "Ti", "Ti", "Ti", "Ti", "Al", "Al", "Al", "Al", "Al", "Al", "Al", "Al", "Ti", "Ti", "Ti", "Ti", "Ti", "Ti", "Ti", "Ti", "Ti", "Ti", "Ti", "Ti", "Ti", "Ti", "Ti", "Ti", "C", "C", "C", "C", "C", "C", "C", "C", "Y", "Y", "Y", "Y", "Y", "Y", "Y", "Y", "Y", "Y", "Y", "Y", "Y", "Y", "Y", "Y", "Y", "Y", "Y", "Y", "Y", "Y", "Y", "Y", "Y", "Y", "Y", "Y", "Y", "Y", "Y", "Y", "Y", "Y", "Y", "Y", "Y", "Y", "Y", "Y", "Y", "Y", "Y", "Y", "Y", "Y", "Y", "Y"], "positions_angstrom": [[-6.41, 6.232, 11.89], [-6.114, 10.432, 11.909], [-2.105, 2.058, 11.909], [-2.128, 6.134, 11.898], [-2.277, 10.365, 11.883], [-5.987, 14.557, 11.911], [-10.311, 10.518, 11.901], [2.044, 6.308, 11.907], [-8.298, 8.465, 11.764], [-8.288, 12.592, 11.9], [-4.197, 4.098, 11.867], [-4.18, 8.179, 11.796], [-4.143, 12.455, 11.592], [4.206, 8.3, 11.927], [0.006, 4.149, 11.868], [-0.047, 8.368, 11.889], [-6.239, 8.32, 9.79], [-6.238, 12.499, 9.783], [-2.069, 4.141, 9.849], [-2.084, 8.294, 9.82], [-6.24, 4.141, 9.773], [-10.39, 8.349, 9.831], [2.073, 4.184, 9.852], [2.081, 8.324, 9.875], [-8.319, 6.276, 9.76], [-8.316, 10.466, 9.834], [-0.011, 10.391, 9.842], [-4.171, 6.189, 9.836], [-4.164, 10.344, 9.776], [-8.311, 14.58, 9.866], [0.003, 2.061, 9.836], [-0.006, 6.251, 9.823], [-6.248, 6.232, 9.824], [-6.238, 10.409, 9.83], [-2.082, 2.071, 9.833], [-2.086, 6.217, 9.825], [-2.088, 10.376, 9.822], [-6.231, 14.586, 9.839], [-10.398, 10.428, 9.827], [2.08, 6.255, 9.834], [-6.241, 6.241, 7.746], [-6.241, 10.401, 7.746], [-2.08, 2.08, 7.746], [-2.08, 6.241, 7.746], [-2.08, 10.401, 7.746], [-6.241, 14.561, 7.746], [-10.401, 10.401, 7.746], [2.08, 6.241, 7.746], [-8.321, 8.321, 7.746], [-8.321, 12.481, 7.746], [-4.16, 4.16, 7.746], [-4.16, 8.321, 7.746], [-4.16, 12.481, 7.746], [0.0, 0.0, 7.746], [0.0, 4.16, 7.746], [0.0, 8.321, 7.746], [-6.241, 8.321, 5.813], [-6.241, 12.481, 5.813], [-2.08, 4.16, 5.813], [-2.08, 8.321, 5.813], [-6.241, 4.16, 5.813], [-10.401, 8.321, 5.813], [2.08, 4.16, 5.813], [2.08, 8.321, 5.813], [-8.321, 6.241, 5.815], [-8.321, 10.401, 5.815], [-0.0, 10.401, 5.815], [-4.16, 6.241, 5.815], [-4.16, 10.401, 5.815], [-8.321, 14.561, 5.815], [-0.0, 2.08, 5.815], [-0.0, 6.241, 5.815], [-6.24, 6.241, 5.5], [-6.24, 10.401, 5.5], [-2.08, 2.08, 5.5], [-2.08, 6.241, 5.5], [-2.08, 10.401, 5.5], [-6.24, 14.562, 5.5], [-10.401, 10.401, 5.5], [2.08, 6.241, 5.5], [2.449, 12.117, 14.548], [2.078, 8.39, 14.51], [5.909, 12.965, 14.522], [-0.444, 14.179, 14.456], [-0.703, 10.666, 14.468], [2.912, 15.587, 14.599], [-3.806, 15.899, 14.607], [-4.41, 12.584, 14.518], [-0.263, 17.572, 14.602], [-7.123, 17.891, 14.646], [-7.716, 14.528, 14.488], [-3.702, 19.314, 14.543], [1.336, 13.802, 17.478], [1.011, 10.294, 17.46], [4.822, 15.102, 17.468], [-1.762, 15.849, 17.486], [-2.133, 12.421, 17.355], [1.751, 17.281, 17.46], [-4.951, 17.87, 17.508], [-5.334, 14.443, 17.449], [-1.476, 19.293, 17.491], [4.443, 11.642, 17.487], [-8.431, 16.474, 17.517], [-4.568, 21.312, 17.482], [2.335, 11.9, 20.354], [1.988, 8.433, 20.354], [5.802, 13.287, 20.354], [-0.786, 13.98, 20.354], [-1.132, 10.513, 20.354], [2.681, 15.367, 20.354], [-3.906, 16.061, 20.354], [-4.253, 12.594, 20.354], [-0.439, 17.447, 20.354], [-7.026, 18.141, 20.354], [-7.373, 14.674, 20.354], [-3.559, 19.528, 20.354], [1.41, 13.749, 23.196], [1.063, 10.282, 23.196], [4.877, 15.136, 23.196], [-1.71, 15.829, 23.196], [-2.057, 12.362, 23.196], [1.757, 17.216, 23.196], [-4.831, 17.91, 23.196], [-5.177, 14.443, 23.196], [-1.364, 19.296, 23.196], [4.53, 11.669, 23.196], [-8.298, 16.523, 23.196], [-4.484, 21.377, 23.196]]}, "structure_relaxed_by_DFT": {"cell_angstrom": [[4.16, 8.321, 0.0], [-12.481, 8.321, 0.0], [0.0, 0.0, 28.696]], "elements": ["Ti", "Ti", "Ti", "Ti", "Ti", "Ti", "Ti", "Ti", "Al", "Al", "Al", "Al", "Al", "Al", "Al", "Al", "Ti", "Ti", "Ti", "Ti", "Ti", "Ti", "Ti", "Ti", "Ti", "Ti", "Ti", "Ti", "Ti", "Ti", "Ti", "Ti", "C", "C", "C", "C", "C", "C", "C", "C", "Ti", "Ti", "Ti", "Ti", "Ti", "Ti", "Ti", "Ti", "Al", "Al", "Al", "Al", "Al", "Al", "Al", "Al", "Ti", "Ti", "Ti", "Ti", "Ti", "Ti", "Ti", "Ti", "Ti", "Ti", "Ti", "Ti", "Ti", "Ti", "Ti", "Ti", "C", "C", "C", "C", "C", "C", "C", "C", "Y", "Y", "Y", "Y", "Y", "Y", "Y", "Y", "Y", "Y", "Y", "Y", "Y", "Y", "Y", "Y", "Y", "Y", "Y", "Y", "Y", "Y", "Y", "Y", "Y", "Y", "Y", "Y", "Y", "Y", "Y", "Y", "Y", "Y", "Y", "Y", "Y", "Y", "Y", "Y", "Y", "Y", "Y", "Y", "Y", "Y", "Y", "Y"], "positions_angstrom": [[-6.38, 6.242, 11.906], [-6.136, 10.444, 11.924], [-2.09, 2.056, 11.915], [-2.144, 6.137, 11.916], [-2.293, 10.368, 11.895], [-6.002, 14.561, 11.918], [-10.31, 10.515, 11.919], [2.051, 6.287, 11.918], [-8.294, 8.454, 11.73], [-8.302, 12.584, 11.873], [-4.181, 4.094, 11.85], [-4.187, 8.182, 11.765], [-4.138, 12.468, 11.566], [4.185, 8.305, 11.906], [0.0, 4.143, 11.802], [-0.045, 8.365, 11.883], [-6.244, 8.324, 9.762], [-6.233, 12.498, 9.762], [-2.065, 4.148, 9.825], [-2.086, 8.302, 9.799], [-6.243, 4.147, 9.76], [-10.392, 8.341, 9.806], [2.065, 4.178, 9.826], [2.075, 8.324, 9.859], [-8.317, 6.286, 9.742], [-8.308, 10.467, 9.822], [-0.012, 10.399, 9.835], [-4.172, 6.194, 9.825], [-4.163, 10.346, 9.752], [-8.307, 14.575, 9.855], [0.006, 2.052, 9.805], [-0.006, 6.266, 9.802], [-6.243, 6.235, 9.831], [-6.236, 10.412, 9.837], [-2.081, 2.075, 9.839], [-2.084, 6.227, 9.837], [-2.083, 10.385, 9.833], [-6.236, 14.583, 9.843], [-10.396, 10.419, 9.838], [2.083, 6.251, 9.839], [-6.241, 6.241, 7.746], [-6.241, 10.401, 7.746], [-2.08, 2.08, 7.746], [-2.08, 6.241, 7.746], [-2.08, 10.401, 7.746], [-6.241, 14.561, 7.746], [-10.401, 10.401, 7.746], [2.08, 6.241, 7.746], [-8.321, 8.321, 7.746], [-8.321, 12.481, 7.746], [-4.16, 4.16, 7.746], [-4.16, 8.321, 7.746], [-4.16, 12.481, 7.746], [0.0, 0.0, 7.746], [0.0, 4.16, 7.746], [0.0, 8.321, 7.746], [-6.241, 8.321, 5.813], [-6.241, 12.481, 5.813], [-2.08, 4.16, 5.813], [-2.08, 8.321, 5.813], [-6.241, 4.16, 5.813], [-10.401, 8.321, 5.813], [2.08, 4.16, 5.813], [2.08, 8.321, 5.813], [-8.321, 6.241, 5.815], [-8.321, 10.401, 5.815], [-0.0, 10.401, 5.815], [-4.16, 6.241, 5.815], [-4.16, 10.401, 5.815], [-8.321, 14.561, 5.815], [-0.0, 2.08, 5.815], [-0.0, 6.241, 5.815], [-6.24, 6.241, 5.5], [-6.24, 10.401, 5.5], [-2.08, 2.08, 5.5], [-2.08, 6.241, 5.5], [-2.08, 10.401, 5.5], [-6.24, 14.562, 5.5], [-10.401, 10.401, 5.5], [2.08, 6.241, 5.5], [2.412, 12.115, 14.493], [2.05, 8.367, 14.474], [5.858, 12.957, 14.478], [-0.433, 14.162, 14.441], [-0.671, 10.617, 14.401], [2.833, 15.589, 14.574], [-3.813, 15.866, 14.568], [-4.466, 12.58, 14.493], [-0.352, 17.577, 14.556], [-7.146, 17.905, 14.608], [-7.77, 14.518, 14.42], [-3.748, 19.303, 14.517], [1.315, 13.81, 17.452], [0.978, 10.301, 17.429], [4.783, 15.106, 17.421], [-1.79, 15.835, 17.424], [-2.158, 12.41, 17.286], [1.694, 17.295, 17.41], [-4.984, 17.847, 17.461], [-5.376, 14.423, 17.388], [-1.533, 19.293, 17.451], [4.414, 11.63, 17.442], [-8.46, 16.469, 17.464], [-4.618, 21.307, 17.417], [2.36, 11.895, 20.286], [2.013, 8.428, 20.286], [5.827, 13.282, 20.286], [-0.76, 13.975, 20.286], [-1.107, 10.508, 20.286], [2.707, 15.362, 20.286], [-3.881, 16.055, 20.286], [-4.227, 12.588, 20.286], [-0.414, 17.442, 20.286], [-7.001, 18.135, 20.286], [-7.348, 14.668, 20.286], [-3.534, 19.522, 20.286], [1.435, 13.744, 23.128], [1.089, 10.277, 23.128], [4.902, 15.131, 23.128], [-1.685, 15.824, 23.128], [-2.032, 12.357, 23.128], [1.782, 17.211, 23.128], [-4.805, 17.904, 23.128], [-5.152, 14.437, 23.128], [-1.338, 19.291, 23.128], [4.556, 11.664, 23.128], [-8.272, 16.517, 23.128], [-4.458, 21.371, 23.128]]}, "run_times": ["search of a film's placings with PET-MAD (128 atoms): 84 s on 16 vCPUs (AMD EPYC).", "r²SCAN+rVV10 relaxation of a slab, 5 runs (48 to 128 atoms): 26 to 307 s each on 16 vCPUs (AMD EPYC, Intel Xeon)."]}